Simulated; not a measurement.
{"formula": "LiNbO3", "space_group": "P4mm", "property": "elastic stiffness", "method": {"name": "r²SCAN, from the stresses under strains of about 1% with the atoms relaxed, at 0 K", "program": "dft", "known_error": "In our tests of r²SCAN on semiconductors and insulators without moments, the bulk modulus was typically 6% from the measured one (167 crystals), and the shear modulus 4%, mostly too high (57)."}, "notes": ["The constants are the independent ones, in Voigt's notation, with x along a and y in the plane of a and b.", "The first three moduli are a polycrystal's, as Hill's means of Reuss's and Voigt's bounds, and they give the sound speeds and the Debye temperature. The hydrostatic bulk modulus is a single crystal's, in the limit of zero pressure. The minimum conductivity is Cahill's estimate of what vibrations alone would carry in the same solid fully disordered, at high temperature, and isn't the crystal's.", "An elastically stable crystal can still have unstable vibrations.", "The remaining notes are on the crystal's structure and ground state.", "The gap in r²SCAN is typically 20 to 30% too narrow, by our tests."], "values": {"bulk_modulus_GPa": 112, "shear_modulus_GPa": 59.3, "young_modulus_GPa": 151, "poisson_ratio": 0.28, "elastically_stable": true, "elastic_constants_GPa": {"C11": 285, "C12": 52.9, "C13": 72.3, "C33": 119, "C44": 37.1, "C66": 97.6}, "density_g_per_cm3": 3.91, "hydrostatic_bulk_modulus_GPa": 104, "bulk_modulus_bounds_GPa": [104, 120], "shear_modulus_bounds_GPa": [51.6, 67.1], "universal_anisotropy_index": 1.7, "bulk_over_shear_modulus": 1.89, "young_moduli_along_x_y_z_GPa": [240, 240, 88.4], "linear_compressibilities_along_x_y_z_per_TPa": [1.58, 1.58, 6.46], "longitudinal_sound_speed_km_per_s": 6.99, "transverse_sound_speed_km_per_s": 3.9, "mean_sound_speed_km_per_s": 4.34, "debye_temperature_K": 556, "minimum_lattice_thermal_conductivity_W_per_m_K": 1.5}, "measured": ["Measured on LiNbO3 (R3c): Debye temperature 583 K (4 to 10 K, calorimetric, niobium-rich crystal, heat capacity).", "Measured on LiNbO3 (R3c): Debye temperature 503 K (diffraction, niobium-rich crystal, X-ray Debye-Waller factor).", "Measured on LiNbO3 (trigonal, R3c): Poisson's ratio 0.261 (single crystal, 298 K, Hill average of single-crystal constants, adiabatic, ultrasonic pulse).", "Measured on LiNbO3 (R3c): Poisson's ratio 0.25.", "Measured on LiNbO3 (R3c): Young's modulus 170 GPa.", "Measured on LiNbO3 (R3c): bulk modulus 112 GPa.", "Measured on LiNbO3 (trigonal, R3c): bulk modulus 114.9 GPa (single crystal, 293 K, Hill average of single-crystal constants, adiabatic, resonance).", "Measured on LiNbO3 (trigonal, R3c): density 4.64 g/cm³ (X-ray density).", "Measured on LiNbO3 (R3c): density 4.65 g/cm³ (single crystal, 298 K).", "Measured on LiNbO3 (ilmenite, R3c): density 4.628 g/cm³ (single crystal).", "Measured on LiNbO3 (R3c): longitudinal speed of sound 6.57 km/s (acoustic velocity for backward Brillouin scattering).", "Measured on LiNbO3 (R3c): longitudinal speed of sound 7.4 km/s.", "Measured on LiNbO3 (R3c): longitudinal speed of sound 6570 m/s, or 6.57 km/s.", "Measured on LiNbO3 (trigonal, R3c): shear modulus 66.86 GPa (single crystal, 298 K, Hill average of single-crystal constants, adiabatic, ultrasonic pulse).", "Measured on LiNbO3 (R3c): shear modulus 68 GPa.", "Measured on LiNbO3 (R3c): transverse speed of sound 3.57 km/s.", "Measured on LiNbO3 (R3c): transverse speed of sound 3600 m/s, or 3.6 km/s (single crystal, quasi-shear wave, about 5 deg from Z axis in Y-Z plane)."], "structure": {"cell": {"a": 3.896, "c": 4.136}, "sites": [["Li", "1a", 0, 0, 0], ["Nb", "1b", 0.5, 0.5, 0.2697], ["O", "1b", 0.5, 0.5, 0.6995], ["O", "2c", 0.5, 0, 0.1786]], "relaxed_in": "r²SCAN", "starting_structure": "a calculated one from the Open Quantum Materials Database"}, "ground_state": {"method": "r²SCAN", "program": "dft", "energy_above_hull_meV_per_atom": 86, "magnetic_order": "none"}, "notes_on_the_results": {"notes": ["The remaining notes are on the crystal's structure and ground state.", "The crystal lies 86 meV per atom above another structure of this formula, a measured one (COD 2101175) in space group R3c."]}, "run_times": {"this_property": ["r²SCAN relaxation in a fixed cell for the elastic constants, 5 runs (5 atoms, 288 k-points): from 8 s (2 steps) to 18 s (6 steps) on 4 vCPUs (Intel Xeon), summing to 74 s."]}}